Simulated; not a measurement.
{"fragment": "SiHI2", "formula": "SiHI2", "covered_by": "Cl*, 14 in the cell, or 9.2 a nm²", "face": "TaSi₂(10-12)", "about": "Part of a network of reactions for the thermal atomic layer deposition of TaSi2 on itself. The slab was cut from the crystal at rev-vdW-DF2's lattice (a = 4.800, c = 6.586 Å), and is 7.6 Å thick, with its lowest 52% of atoms held and Si outermost. In rev-vdW-DF2 it had the lowest surface energy of 24 endings of 6 low-index faces that aren't polar, each in its smallest cell, at chemical potentials midway between those of the film's equilibria with its two neighbouring solids. In rev-vdW-DF2's tests of this slab with Cl, CO and an adatom, a finer k-mesh than the energies' moved an energy of adsorption by up to 0.009 eV (0.6%), a wider cell (where the site was the same) by 0.01 eV (0.7%), and more held layers by 0.06 eV (3.8%), where the percentages are of those energies' mean size.", "method": "Plane-wave PAW DFT in our DFT code. rev-vdW-DF2 made the structures and vibrations, from starts that learned potentials proposed, and r²SCAN+rVV10, optB88-vdW and RPBE are single points on those structures. optB88-vdW is close kin to rev-vdW-DF2, so their agreement shows little. RPBE has no dispersion, so it binds large fragments too weakly, to the slab and to each other. A star marks what is adsorbed. Energies are electronic, with no zero-point energy unless they say so. PET-MAD ran with D3 dispersion. The slab is Ta27Si60, with its lowest 45 atoms held, in a cell of 1.53 nm² by 25 Å, with a dipole correction. Its k-mesh is 2×2 shifted for structures and 3×3 shifted for energies, which are extrapolated from a Gaussian smearing of 0.2 eV. Each energy had a search for lower electronic states. rev-vdW-DF2's also tested for a magnet, and the other methods have spin only where it found one. In a bond or a structure the slab's atoms are marked (s) and the layer's (l), and z is from the slab's highest atom under the layer alone. Atoms count as bonded within 1.22 times the sum of their covalent radii plus 0.1 Å, and hollows of different stacking aren't told apart. Wavenumbers are with the slab held still, so by the reduced mass the stretch of a bond to one of its atoms is too low, by up to about half where that atom is much the lighter. The layer is held still too, so the stretch of a heavy atom's bond to one of its light atoms can be several times too low. The layer's copies are spectators, and whatever the equation names is added to them. Every structure has that same count, which stay whole on the slab but are arranged anew, and its energy is taken against the layer alone, as its own search arranged it, which needn't be the lowest way. What is added can squeeze the spectators into the rest of a small cell, which can cost more than on a wide face at this coverage. Only a metal atom that is added, bare or in a complex, may bond to spectators, and not if one of its ligands is their like. Any other bond to one counts as another species, and so as another step. Whether such a layer would form, or last at a process's temperature, isn't tested here.", "the_layer_alone_in_rev-vdW-DF2": {"copies_by_their_bonds": {"Cl to 1 Si and 1 Ta": 8, "Cl to 1 Si": 6}, "it_rebuilds_the_face": "It moves atoms of the slab by up to about 1.4 Å."}, "known_errors": ["Against 9 binding energies of H, O and small molecules on Ru, Rh and Ir, derived from measurements, the mean absolute error was 0.33 eV (29% of the mean size) in rev-vdW-DF2, 0.49 (43%) in r²SCAN+rVV10, 0.33 (29%) in optB88-vdW and 0.29 (25%) in RPBE. In rev-vdW-DF2, all of them were too strong. RPBE's error is mostly that of NH₃ and two alkanes, which it binds too weakly or not at all. In rev-vdW-DF2, 7 differences between them of over 0.2 eV (0.61 on average) were 25% off, and 100% had the right sign. So rev-vdW-DF2 missed our pass mark (0.2 eV and 25%, with differences under 50% off and 85% right in sign). Trends between faces are barely tested. No measured case had a halogen, a precursor or a large ligand, or was on Mo or a compound.", "That check is of clean faces. Among spectators only two values were checked, water's binding among O on Ru and CO's barrier to burning among O on Rh (with 0.44 of a layer, against the measured 0.5), and the mean absolute error was 0.18 eV (20% of the mean size) in rev-vdW-DF2, 0.33 (37%) in r²SCAN+rVV10, 0.18 (21%) in optB88-vdW and 0.27 (30%) in RPBE. These are too few for a pass.", "A lower arrangement may exist. A fragment that is no step's reactant has seldom had such a start.", "Of 161 random states and tops on covered faces, a search twice as long from another seed found one lower by over 0.1 eV for 29 (18%), by 1.12 eV at most, and only a higher one for 25. It found one for 1 of the 2 that had none.", "In 14 random cases with no spin in the narrower cells, VASP's r²SCAN+rVV10 gave the saddles' heights over their two ends within 0.008 eV of this program's on average (1.0% of their mean size), and 0.04 eV at worst."], "search": "The learned potential PET-MAD relaxed 118 starts, and then 96 changes to the lowest. Some were set aside, as a spectator rose out of contact with the slab (20 starts); it bonded to a spectator (15 starts); one of the slab's atoms left its site (7 starts); it broke up (5 starts). Another learned potential relaxed the lowest again. DFT relaxed 3 of the proposed structures.", "reaction": "2 HI(g) + SiH4(g) → SiHI2* + 2.5 H2(g)", "its_energy_eV": {"covered": {"rev-vdW-DF2": -0.89, "r²SCAN+rVV10": -0.83, "optB88-vdW": -0.93, "RPBE": 0.78, "range": "1.71 eV, 199% of their mean size (0.10 eV without RPBE)", "signs": "differ, but only by RPBE's"}, "clean": {"rev-vdW-DF2": -2.6, "r²SCAN+rVV10": -2.61, "optB88-vdW": -2.59, "RPBE": -1.48}}, "rise_from_the_clean_face_eV": {"rev-vdW-DF2": 1.71, "r²SCAN+rVV10": 1.78, "optB88-vdW": 1.66, "RPBE": 2.25, "range": "0.59 eV, 32% of their mean size (0.12 eV without RPBE)", "signs": "agree"}, "in_rev-vdW-DF2": {"bonded": "Si to 1 Si", "bonded_on_the_clean_face": "Si to 1 Ta; I to 1 Si and 1 Ta", "bonds_to_the_slab_Å": {"Si2–Si(s)": [2.4]}, "own_bonds_Å": {"I1–Si2": 2.47, "Si2–H3": 1.48, "Si2–I4": 2.46}, "bader_charge_e": 0.1, "bader_charges_e": {"I1": -0.44, "Si2": 1.6, "H3": -0.6, "I4": -0.45}, "work_function_eV": {"the_layer_alone": 5.46, "with_it": 5.38}, "wavenumbers_cm-1": "17 36 38 55 65 99 234 352 380 667 720 2185", "to_the_nearest_spectators_Å": ["H3–Cl(l) 2.84", "Si2–Cl(l) 3.34", "I4–Cl(l) 3.58"], "structure_Å": "I1 0.00 0.00 3.26; Si2 -2.23 0.47 2.33; H3 -2.96 -0.82 2.37; I4 -3.47 1.98 3.82; Si(s) -2.22 1.34 0.08; Cl(l) -5.65 -1.30 1.59; Cl(l) -1.40 -2.13 0.42; Cl(l) -3.19 3.29 0.50"}, "doubts": ["Some of these results are doubtful; see the notes after them."], "notes_on_the_results": {"doubts": ["SiHI2*, with the layer, moves an atom of the slab by about 1.56 Å, so it doesn't simply lie on the face as that was cut.", "In rev-vdW-DF2 2 of 5 starts of SiHI2* on the clean face didn't stay as they were. The lowest of those became SiHI* + I*, 0.58 eV below the given state, which may be short-lived.", "The layer itself may not last. In rev-vdW-DF2 a structure of it in which one of the slab's atoms left its site lay 0.32 eV lower, and was set aside."]}, "run_times": ["a search for a fragment's layers with the learned potential PET-MAD (108 atoms): 3,490 s on 16 vCPUs (AMD EPYC).", "anneals by molecular dynamics, and relaxations with a learned potential, and not DFT (101 atoms): 125 s on one shared H100.", "relaxations with a learned potential, and not DFT, 2 runs (101 to 105 atoms): 1 to 2 s each on one shared H100.", "rev-vdW-DF2 relaxation of a slab in our DFT code, 8 runs (101 to 105 atoms): 120 to 352 s each on 16 vCPUs (AMD EPYC, Intel Xeon).", "rev-vdW-DF2 single point on a slab in our DFT code, with a search for lower electronic states, 3 runs (101 to 105 atoms): 53 to 414 s each on 16 vCPUs (AMD EPYC).", "a search for a fragment's poses with the learned potential PET-MAD (91 atoms): 813 s on 16 vCPUs (AMD EPYC).", "a search for a fragment's poses among spectators with the learned potential PET-MAD (105 atoms): 821 s on 16 vCPUs (Intel Xeon).", "r²SCAN+rVV10 single point on a slab in our DFT code, with a search for lower electronic states, 2 runs (101 to 105 atoms): 291 to 895 s each on 16 vCPUs (AMD EPYC, Intel Xeon).", "optB88-vdW single point on a slab in our DFT code, with a search for lower electronic states, 2 runs (101 to 105 atoms): 93 to 100 s each on 16 vCPUs (AMD EPYC).", "RPBE single point on a slab in our DFT code, with a search for lower electronic states, 2 runs (101 to 105 atoms): 56 to 131 s each on 16 vCPUs (AMD EPYC, Intel Xeon).", "rev-vdW-DF2 force constants of an adsorbate by finite differences in our DFT code (105 atoms): 543 s on 16 vCPUs (AMD EPYC)."]}